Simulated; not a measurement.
{"material": "amorphous Zr₅₄Ni₄₆", "nominal_atomic_percent": {"Ni": 46.0, "Zr": 54.0}, "how_its_cells_were_made": "The learned potential PET-MAD-S 1.6 cooled 6 melts of about 100 atoms (starting temperature 1700 to 2100 K) at 14 to 16 K/ps, with its pressure corrected to DFT's, to 45% of their starting temperature, and then to 300 K in a few ps. VASP, in r²SCAN at one k-point, without spin, then relaxed each glass's atoms and volume at 0 K. So fast a quench leaves more disorder than a real glass has, and the composition may really crystallise or unmix.", "cell": "Number 3 of 6. One cell's values scatter about the glass's.", "atoms_in_the_cell": {"Ni": 46, "Zr": 54}, "structure": {"method": "A learned potential's quench, relaxed in r²SCAN by VASP.", "cubic_cell_side_angstrom": 11.963, "positions_angstrom": {"Ni": [[9.43, 2.78, 5.68], [7.23, 7.45, 7.17], [9.87, 11.83, 0.22], [11.43, 11.37, 4.43], [4.57, 10.58, 6.86], [7.66, 0.68, 10.68], [4.55, 5.11, 10.71], [7.57, 11.8, 4.19], [1.55, 4.33, 4.6], [0.17, 6.21, 5.34], [3.57, 5.72, 8.47], [10.4, 4.11, 9.85], [11.79, 3.29, 2.5], [7.59, 7.53, 9.59], [1.43, 4.49, 0.76], [3.02, 7.44, 9.94], [10.44, 9.68, 10.77], [2.47, 9.38, 6.44], [8.84, 5.88, 8.13], [7.18, 1.5, 6.37], [5.26, 6.66, 2.57], [0.76, 0.73, 2.84], [9.05, 9.64, 1.11], [3.34, 5.02, 2.59], [7.01, 2.09, 0.96], [4.98, 5.39, 6.49], [7.3, 4.98, 3.66], [7.14, 9.12, 3.45], [2.51, 0.75, 0.83], [8.12, 11.57, 8.26], [10.53, 2.3, 7.78], [3.27, 9.3, 11.8], [6.41, 9.59, 8.51], [8.62, 7.69, 11.68], [10.65, 7.12, 3.3], [3.35, 3.45, 9.29], [10.41, 9.66, 5.99], [1.36, 8.58, 1.36], [0.22, 0.68, 7.48], [3.12, 7.83, 2.69], [5.47, 11.03, 3.02], [3.51, 1.08, 10.07], [2.88, 2.12, 5.35], [8.55, 3.99, 1.69], [11.03, 7.54, 7.35], [6.2, 6.63, 0.13]], "Zr": [[0.91, 6.03, 2.72], [10.13, 1.24, 2.84], [5.97, 2.65, 10.66], [0.86, 8.61, 10.61], [5.65, 8.97, 1.39], [4.73, 3.81, 4.5], [0.57, 8.68, 4.58], [7.11, 10.02, 5.99], [6.24, 5.41, 8.81], [7.58, 11.65, 1.56], [1.5, 7.28, 7.6], [5.77, 0.17, 8.66], [2.23, 2.69, 2.83], [4.83, 11.49, 11.63], [5.29, 8.24, 10.39], [10.25, 0.2, 9.6], [0.01, 2.25, 5.32], [8.19, 2.68, 8.6], [10.03, 4.57, 3.8], [3.2, 10.04, 9.03], [3.08, 6.5, 4.92], [2.88, 10.63, 2.15], [5.17, 2.85, 7.53], [8.19, 6.86, 2.1], [7.77, 10.13, 10.79], [5.85, 4.39, 1.5], [9.14, 9.15, 8.2], [10.87, 4.89, 0.48], [9.5, 9.85, 3.59], [3.39, 6.59, 0.48], [2.25, 4.09, 6.98], [9.26, 2.37, 11.71], [0.26, 10.22, 7.77], [6.28, 7.0, 4.8], [4.86, 1.38, 2.24], [4.69, 7.9, 7.33], [10.97, 4.79, 7.24], [1.38, 5.39, 10.2], [7.62, 4.48, 6.15], [7.43, 2.34, 3.76], [9.56, 0.2, 6.12], [10.42, 6.82, 9.83], [0.22, 1.85, 0.35], [0.61, 2.58, 9.32], [5.06, 0.53, 5.27], [2.73, 0.81, 7.69], [10.93, 7.92, 0.93], [4.24, 9.32, 4.5], [1.85, 11.58, 5.06], [3.2, 3.05, 11.79], [1.31, 11.64, 10.59], [8.07, 5.11, 11.13], [9.36, 7.27, 5.5], [11.77, 10.75, 1.51]]}}, "density": {"method": "The volume that VASP's r²SCAN gave after the learned potential's quench.", "known_error": "Against 31 measured amorphous metals it was 3% high on average, and its root-mean-square error in a change was 9%.", "g_per_cm3": 7.4}, "resistivity": {"method": "Calculated by the Kubo–Greenwood formula, in r²SCAN without spin, by our plane-wave PAW DFT code, at 500 eV on a shifted 3×3×3 mesh. The formula's delta function is broadened to a half-width of 0.1 eV at 1/e of its height. The conductivity is averaged over the axes. The structure is VASP's relaxed one, with no thermal motion, so the temperature enters only by the Fermi function. Spin–orbit coupling, localisation beyond the cell, and a real sample's impurities, voids and surfaces are left out.", "known_error": "It narrowly missed our bar on 93 measured amorphous metals with under 40% of Mn, Fe and Co. It was about 10% low on average, and the root-mean-square error of the logarithm was 26% (32% among films), against 53% for one constant. By a split made afterwards, the 71 that are based on transition metals give 21% against 28%, with 83% of clearly different pairs in the right order, where our bar is 85%. All ten that measure over 300 µΩ cm came out at 0.4 to 0.7 of that. Only one of the 93 held nitrogen, and none was a boride or phosphide of an early transition metal.", "at_300_k_microohm_cm": 188.0, "at_other_broadenings_microohm_cm": {"0.05 eV": 206.0, "0.2 eV": 172.0, "0.4 eV": 164.0}, "notes_on_the_results": {"cautions": ["Among the checked alloys that were calculated at 100 to 200 µΩ cm, one constant did as well as this method (22%), so a small difference from another such alloy may not be real."]}}, "density_of_states": {"method": "Our sums over the same levels, in r²SCAN without spin, by our plane-wave PAW DFT code, each broadened by exp(−x²/s²) with s = 0.15 eV, and counting both spins.", "known_error": "It wasn't checked against measurements. A measured Sommerfeld coefficient is larger than the bare one, by the electrons' coupling to vibrations and spins.", "at_the_fermi_level_per_ev_and_atom": 0.84}, "run_times": ["r²SCAN ground state and Kubo–Greenwood sums in our DFT code (100 atoms): 341 s on 16 vCPUs (AMD EPYC)."]}